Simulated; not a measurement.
{"formula": "Zn2SiO4", "space_group": "R-3", "property": "relaxed structure and ground state", "method": {"name": "PBE+D3", "program": "dft", "in_general": "The crystal is relaxed with density functional theory in a plane-wave PAW code, using PBE+D3, with spin. That is PBE, a GGA functional, with the D3(BJ) correction for dispersion forces. DFT starts from a learned potential's guess (PET-MAD or PET-OMat) where that lies near the starting structure, and from the starting structure too where the guess goes far. A few collinear magnetic orders are tried wherever a moment survives, and the relaxation keeps the starting symmetry unless such an order lowers it. All this is at 0 K, for perfectly ordered crystals, without zero-point energy, spin–orbit coupling or a Hubbard U."}, "values": {"volume_Å3_per_atom": 12.65, "density_g_per_cm3": 4.18, "formation_energy_eV_per_atom": -2.045, "band_gap_eV": 2.87, "least_direct_gap_eV": 2.87, "magnetic_order": "none"}, "structure": {"cell": {"a": 14.028, "c": 9.353}, "sites": [["Zn", "18f", 0.0171, 0.2095, 0.0842], ["Zn", "18f", 0.0228, 0.2146, 0.4185], ["Si", "18f", 0.0157, 0.2114, 0.7504], ["O", "18f", 0.0034, 0.3219, 0.7485], ["O", "18f", 0.0771, 0.2058, 0.8966], ["O", "18f", 0.0821, 0.2077, 0.6068], ["O", "18f", 0.105, 0.2156, 0.2498]], "relaxed_in": "PBE+D3", "starting_structure": "a measured one from the Crystallography Open Database", "before_relaxation": {"space_group": "R-3", "cell": {"a": 13.948, "c": 9.315}, "sites": [["Zn", "18f", 0.0174, 0.2091, 0.0846], ["Zn", "18f", 0.0231, 0.215, 0.4186], ["Si", "18f", 0.0161, 0.2116, 0.7506], ["O", "18f", 0.0042, 0.322, 0.751], ["O", "18f", 0.0773, 0.2056, 0.8964], ["O", "18f", 0.0836, 0.2092, 0.6074], ["O", "18f", 0.106, 0.2164, 0.2505]]}}, "measured": ["Measured at an unlisted temperature: a = 13.948 Å and c = 9.315 Å (Klaska et al., Acta Crystallographica B, 1978; COD 9007627). The relaxed volume is 1.6% larger. In the measured cell, the relaxed fractional coordinates put every atom within 0.03 Å of its measured place."], "notes_on_the_results": {"notes": ["Relaxed Zn₂SiO₄: space group R-3, 42 atoms in the primitive cell, 12.65 Å³ per atom, 4.18 g/cm³", "Neighbours: Zn1 and Zn2 have 4 O at 1.95 to 1.99 Å [ZnO₄ tetrahedron, angles 104 to 117°]. Si has 4 O (2 at 1.64 and 2 at 1.65 Å) [SiO₄ tetrahedron]. O1, O2, O3 and O4 have 1 Si at 1.64 to 1.65 Å and 2 Zn at 1.95 to 1.99 Å. The shortest Zn–Si distance is 3.10 Å and Zn–Zn 3.13 Å.", "Formation energy: −2.045 eV per atom, from hcp Zn (space group P6_3/mmc), Si (space group Fd-3m) and O₂ molecules.", "Magnetism: no moments survive from a start with parallel spins.", "Band gap (PBE+D3): 2.87 eV, direct, at Γ."]}, "run_times": {"this_calculation": ["The learned potential PET-MAD, first guess at the structure, which DFT may not use (42 atoms): 16 s on 4 vCPUs (AMD EPYC).", "PBE+D3 single point, 2 runs (42 atoms): 6 s (3×3×3 k-mesh, spin-polarised) and 8 s (100 k-points) on 16 vCPUs (AMD EPYC).", "PBE+D3 relaxation (42 atoms, 3×3×3 k-mesh, 5 steps): 8 s on 16 vCPUs (AMD EPYC).", "PBE+D3 single point with band energies (42 atoms, 3×3×3 k-mesh, bands at 47 k-points): 12 s on 16 vCPUs (AMD EPYC).", "PBE+D3 single point with band energies (42 atoms, 3×3×3 k-mesh, bands at 3 k-points): 10 s on 4 vCPUs (AMD EPYC).", "s-dftd3, D3 dispersion energies at several volumes (42 atoms): 1 s on 4 vCPUs (AMD EPYC).", "Together these used 11 vCPU-minutes."]}}